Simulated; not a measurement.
{"formula": "BaZnMn2F8", "space_group": "P2/m", "property": "effective masses", "method": {"name": "r²SCAN+U without spin–orbit coupling or phonons, as the bare bands' conductivity masses, averaged over each edge's carriers at 300 K", "program": "The DFT code and BoltzTraP2 26.3.1"}, "notes": ["A carrier's mass is the harmonic mean over directions.", "The distance to the next band is the least at one k-point, among the states within 0.1 eV of the edge.", "The moments are held in their order, which a real crystal may have lost at 300 K. Another order, even of nearly the same energy, can halve or double a heavy mass.", "Values are capped at 50 mₑ. A heavier mass is only rough, and the interpolation's noise can make it far too light.", "These masses can depend strongly on the U, and with the same U two codes differed by a quarter in one of our tests. Real carriers in such a crystal may hop as small polarons, which are left out.", "Coordinates of k are in the reciprocal axes of the conventional cell.", "The remaining notes are on the crystal's structure and ground state.", "In our tests on five chlorides and bromides, the gap in r²SCAN with a U was up to 1.5 eV too narrow. We have tested no fluoride, whose gap may be several eV too narrow.", "r²SCAN+U can choose the wrong magnetic order, or give one to a crystal that really has none."], "caution": "Some of these results are doubtful; see the notes after them.", "structure": {"cell": {"a": 4.843, "b": 7.019, "c": 5.118, "beta": 92.03}, "sites": [["Ba", "1a", 0, 0, 0], ["Zn", "1b", 0, 0.5, 0], ["Mn", "2l", 0.5, 0.2702, 0.5], ["F", "2m", 0.4235, 0, 0.722], ["F", "2n", 0.3256, 0.5, 0.7278], ["F", "4o", 0.1665, 0.2987, 0.238]], "relaxed_in": "r²SCAN+U (U = 1.7 eV on Mn)", "starting_structure": "a calculated one from the Alexandria database"}, "values": {"electron_mass_mₑ": 0.53, "electron_masses_by_direction_mₑ": {"at 7° from the normal to the ab plane": 0.51, "along b": 0.53, "at 7° from a": 0.57}, "electron_density_of_states_mass_mₑ": 0.53, "effective_density_of_conduction_states_at_300_K_per_cm3": 9.6e+18, "conduction_bottom_at": "Γ", "distance_to_the_next_conduction_band_of_its_spin_eV": 1.82, "hole_mass_mₑ": 4.7, "hole_masses_by_direction_mₑ": {"at 5° from [101]": 1.6, "at 2° from [10−1]": 39, "along b": "over 50"}, "hole_density_of_states_mass_mₑ": 12, "effective_density_of_valence_states_at_300_K_per_cm3": 1e+21, "valence_top_at": "zone-boundary point k = (0, 0.5, 0.5)", "distance_to_the_next_valence_band_of_its_spin_eV": 0.42}, "ground_state": {"method": "r²SCAN+U", "program": "dft", "energy_above_hull_meV_per_atom": 101, "magnetic_order": "antiferromagnetic"}, "notes_on_the_results": {"notes": ["Holes, whose edge lies at the zone-boundary point k = (0, 0.5, 0.5): 1.65 mₑ at 5° from [101], 38.8 at 2° from [10−1] and 91 along b, with a harmonic mean of 4.67. Their density-of-states mass, with all bands and valleys, is 12.1 mₑ. At the edge's own wavevector, the next band of its spin lies 0.61 eV lower. Among the states within 0.1 eV of the edge, that vertical distance falls to about 0.42 eV."], "on_the_method": {"known_error": "We have no test on magnets or on bands as narrow as its holes', whose masses depend strongly on the functional and the U, and whose real carriers often hop as small polarons."}}, "run_times": {"this_property": ["r²SCAN+U single point with band energies, 6 runs (12 atoms, 240 k-points, spin-polarised): from 8 s (bands at 1 k-point) to 47 s (bands at 320 k-points) on 16 vCPUs (AMD EPYC), summing to 2.8 min.", "BoltzTraP2, band interpolation and Boltzmann transport (12 atoms, 4 bands, 608 irreducible k-points): 8 s on 4 vCPUs (AMD EPYC).", "Together these used 46 vCPU-minutes."]}}